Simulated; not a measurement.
{"formula": "MnCr2O4", "space_group": "Fd-3m", "property": "shifts of the vibrations at Γ with pressure", "method": {"name": "harmonic modes at Γ, from force constants by displacements in r²SCAN+U, in cells with 2% less and more volume, with the shape and atoms relaxed, in the same magnetic order", "program": "The DFT code, with our own scripts for the modes and their slopes", "known_error": "We haven't tested a magnet's slopes against measurement, but in 14 insulators without moments, half of 62 measured slopes, all under 10 cm⁻¹ per GPa, were met within 0.4."}, "notes": ["A Grüneisen parameter is −d ln ν/d ln V, and a slope is that times the frequency over the bulk modulus, both at zero pressure and 0 K.", "Polar modes are taken at their transverse frequencies.", "In our tests, two codes' Grüneisen parameters differed by up to 0.15 for lines above 170 cm⁻¹, and mostly by up to 0.4 for those from 90 to 150, and none under 90 was compared.", "The remaining notes are on the crystal's structure and ground state.", "In our tests on oxides, the gap in r²SCAN with a U missed measured ones by 0.5 eV on average, and was about as often too wide as too narrow.", "r²SCAN+U can choose the wrong magnetic order, or give one to a crystal that really has none."], "caution": "The crystal's structure or ground state is in some doubt; see the notes after the results.", "structure": {"origin_choice": 2, "cell": {"a": 8.45}, "sites": [["Mn", "8a", 0.125, 0.125, 0.125], ["Cr", "16d", 0.5, 0.5, 0.5], ["O", "32e", 0.2641, 0.2641, 0.2641]], "relaxed_in": "r²SCAN+U (U = 1.7 eV on Mn and 1 eV on Cr)", "starting_structure": "a measured one from the Crystallography Open Database"}, "values": {"highest_mode_slope_cm-1_per_GPa": 4.3, "highest_mode_gruneisen_parameter": 1.18, "least_gruneisen_parameter_of_modes_from_50_cm-1": -0.59, "modes": [{"frequency_cm-1": 193, "symmetry": "T2g", "allowed_in": "Raman", "gruneisen_parameter": 1.01, "slope_cm-1_per_GPa": 1.0, "kinetic_energy_and_motion": "Mn 93%"}, {"frequency_cm-1": 196, "symmetry": "T2u", "allowed_in": "neither Raman nor infrared", "gruneisen_parameter": -0.59, "slope_cm-1_per_GPa": -0.6, "kinetic_energy_and_motion": "Cr 76%, O 24%"}, {"frequency_cm-1": 201, "symmetry": "T1u", "allowed_in": "infrared", "gruneisen_parameter": 0.74, "slope_cm-1_per_GPa": 0.8, "kinetic_energy_and_motion": "Mn 62%, Cr 25%"}, {"frequency_cm-1": 321, "symmetry": "Eu", "allowed_in": "neither Raman nor infrared", "gruneisen_parameter": 0.95, "slope_cm-1_per_GPa": 1.6, "kinetic_energy_and_motion": "Cr 99%"}, {"frequency_cm-1": 385, "symmetry": "T1u", "allowed_in": "infrared", "gruneisen_parameter": 1.24, "slope_cm-1_per_GPa": 2.5, "kinetic_energy_and_motion": "Cr 79%"}, {"frequency_cm-1": 413, "symmetry": "T1g", "allowed_in": "neither Raman nor infrared", "gruneisen_parameter": 1.34, "slope_cm-1_per_GPa": 2.9, "kinetic_energy_and_motion": "O 100%; stretches Cr–O"}, {"frequency_cm-1": 432, "symmetry": "T2u", "allowed_in": "neither Raman nor infrared", "gruneisen_parameter": 1.65, "slope_cm-1_per_GPa": 3.8, "kinetic_energy_and_motion": "O 76%, Cr 24%; stretches Cr–O"}, {"frequency_cm-1": 447, "symmetry": "Eg", "allowed_in": "Raman", "gruneisen_parameter": 1.18, "slope_cm-1_per_GPa": 2.8, "kinetic_energy_and_motion": "O 100%; stretches Cr–O"}, {"frequency_cm-1": 458, "symmetry": "T1u", "allowed_in": "infrared", "gruneisen_parameter": 1.45, "slope_cm-1_per_GPa": 3.5, "kinetic_energy_and_motion": "O 69%, Cr 30%; stretches Cr–O"}, {"frequency_cm-1": 470, "symmetry": "Eu", "allowed_in": "neither Raman nor infrared", "gruneisen_parameter": 1.12, "slope_cm-1_per_GPa": 2.8, "kinetic_energy_and_motion": "O 99%; stretches Cr–O"}, {"frequency_cm-1": 489, "symmetry": "A2u", "allowed_in": "neither Raman nor infrared", "gruneisen_parameter": 1.0, "slope_cm-1_per_GPa": 2.6, "kinetic_energy_and_motion": "Cr 98%"}, {"frequency_cm-1": 501, "symmetry": "T2g", "allowed_in": "Raman", "gruneisen_parameter": 1.59, "slope_cm-1_per_GPa": 4.3, "kinetic_energy_and_motion": "O 95%"}, {"frequency_cm-1": 584, "symmetry": "T1u", "allowed_in": "infrared", "gruneisen_parameter": 1.57, "slope_cm-1_per_GPa": 4.9, "kinetic_energy_and_motion": "O 80%, Cr 19%; stretches Cr–O and Mn–O"}, {"frequency_cm-1": 591, "symmetry": "T2g", "allowed_in": "Raman", "gruneisen_parameter": 1.3, "slope_cm-1_per_GPa": 4.1, "kinetic_energy_and_motion": "O 98%"}, {"frequency_cm-1": 639, "symmetry": "A2u", "allowed_in": "neither Raman nor infrared", "gruneisen_parameter": 1.33, "slope_cm-1_per_GPa": 4.5, "kinetic_energy_and_motion": "O 98%; stretches Mn–O and Cr–O"}, {"frequency_cm-1": 683, "symmetry": "A1g", "allowed_in": "Raman", "gruneisen_parameter": 1.18, "slope_cm-1_per_GPa": 4.3, "kinetic_energy_and_motion": "O 100%; stretches Mn–O and Cr–O"}], "bulk_modulus_GPa": 187}, "measured": ["Measured: bulk modulus 212 GPa (powder, 300 K, synchrotron XRD in helium-loaded diamond-anvil cell)."], "ground_state": {"method": "r²SCAN+U", "program": "dft", "energy_above_hull_meV_per_atom": 0, "magnetic_order": "ferrimagnetic"}, "notes_on_the_results": {"notes": ["A separate calculation of its harmonic spectrum, by frozen waves, found no imaginary mode at its own wavevectors.", "The remaining notes are on the crystal's structure and ground state.", "The lowest calculated mixture of competing phases rests on the fitted energy of Cr, with which that metal's compounds are usually off by 0.1 eV for each of its atoms, and seldom by over 0.3. Alloys and other metal-rich compounds of Cr are left out in r²SCAN+U, and one of them might lower the mixture."]}, "run_times": {"this_property": ["r²SCAN+U relaxation in a fixed cell, 3 runs (14 atoms, 7×7×7 k-mesh, spin-polarised): from 7 s (1 step) to 12 s (3 steps) on 16 vCPUs (AMD EPYC), summing to 31 s.", "r²SCAN+U finite-difference Γ-point phonons with their ground state, 3 runs (14 atoms, 5×5×5 k-mesh, spin-polarised): 28 to 58 s each on 16 vCPUs (AMD EPYC), summing to 2.0 min.", "Together these used 41 vCPU-minutes."]}}